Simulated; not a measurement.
{"formula": "LiScF4", "space_group": "I4_1/a", "property": "Bader charges", "method": {"name": "r²SCAN, with Bader's analysis of the density", "program": "our DFT code", "known_error": "In our tests on over 100 crystals, our DFT code's and VASP's mean charges of an element differed by 0.01 e in the median, and by about 0.3 e at most, in perchlorates, where our DFT code's match a calculation with all the electrons."}, "notes": ["A Bader charge is not an oxidation state: in a salt it's usually smaller, and in an alloy it also counts how the atoms share the space.", "Our own script averages the atoms' charges, and gives any maximum of the density on a bond between two like atoms of a non-metal or metalloid to those atoms.", "The remaining notes are on the crystal's structure and ground state.", "The measured crystal that matches it was made under high pressure, and may be only metastable at normal pressure.", "The gap of a halide in r²SCAN is typically 25 to 35% too narrow, by our tests."], "values": {"mean_charges_e": {"Li": 0.92, "Sc": 2.28, "F": -0.8}, "mean_basin_volumes_Å3": {"Li": 2.9, "Sc": 8.0, "F": 12.8}}, "structure": {"origin_choice": 2, "cell": {"a": 4.971, "c": 10.05}, "sites": [["Li", "4a", 0, 0.25, 0.125], ["Sc", "4b", 0, 0.25, 0.625], ["F", "16f", 0.1761, 0.0379, 0.7949]], "relaxed_in": "r²SCAN", "starting_structure": "a measured one from the Crystallography Open Database"}, "ground_state": {"method": "r²SCAN", "program": "our DFT code", "energy_above_hull_meV_per_atom": 0, "magnetic_order": "none"}, "run_times": {"this_property": ["Our DFT code, r²SCAN single point with Bader charges (12 atoms, 432 k-points): 10 s on 4 vCPUs (AMD EPYC)."]}}